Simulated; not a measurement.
{"formula": "La2Pd7Al12", "space_group": "P-6", "property": "Bader charges", "method": {"name": "r²SCAN, with Bader's analysis of the density", "program": "our DFT code", "known_error": "In our tests on over 100 crystals, our DFT code's and VASP's mean charges of an element differed by 0.01 e in the median, and by about 0.3 e at most, in perchlorates, where our DFT code's match a calculation with all the electrons."}, "notes": ["Sites are numbered by element in the order of the structure's list, and are given only where an element's atoms differ by 0.05 e or more.", "A Bader charge is not an oxidation state: in a salt it's usually smaller, and in an alloy it also counts how the atoms share the space.", "Our own script averages the atoms' charges, and gives any maximum of the density on a bond between two like atoms of a non-metal or metalloid to those atoms.", "Electrons between the atoms, as in an electride, count as an atom's unless the density has a maximum there."], "structure": {"cell": {"a": 9.932, "c": 4.23}, "sites": [["La", "1a", 0, 0, 0], ["La", "1d", "1/3", "2/3", 0.5], ["Pd", "1e", "2/3", "1/3", 0], ["Pd", "3j", 0.0168, 0.4556, 0], ["Pd", "3k", 0.2504, 0.2454, 0.5], ["Al", "3j", 0.1504, 0.7642, 0], ["Al", "3j", 0.3778, 0.2086, 0], ["Al", "3k", 0.0138, 0.28, 0.5], ["Al", "3k", 0.5482, 0.416, 0.5]], "relaxed_in": "r²SCAN", "starting_structure": "a calculated one from the Alexandria database"}, "values": {"mean_charges_e": {"La": 1.49, "Pd": -2.8, "Al": 1.38}, "charges_of_unlike_sites_e": {"Pd1": -2.7, "Pd2": -2.4, "Pd3": -3.23, "Al1": 1.25, "Al2": 1.57, "Al3": 1.29, "Al4": 1.42}, "mean_basin_volumes_Å3": {"La": 22.0, "Pd": 28.9, "Al": 9.6}}, "ground_state": {"method": "r²SCAN", "program": "our DFT code", "energy_above_hull_meV_per_atom": 14, "magnetic_order": "none"}, "run_times": {"this_property": ["Our DFT code, r²SCAN single point with Bader charges (21 atoms, 300 k-points): 29 s on 16 vCPUs (AMD EPYC)."]}}